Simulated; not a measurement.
{"formula": "Rb4OsN3", "space_group": "P-1", "property": "relaxed structure and formation energy", "method": {"name": "r²SCAN+rVV10", "program": "dft"}, "notes": ["DFT took every step of the relaxation. No distortion of lower symmetry was looked for, except any that an order of spins or orbitals brings, so the crystal may be unstable against one.", "The values with spin–orbit coupling rest on a further run, with no atom moved and the spins started along c. All the others leave it out.", "The hull is built from a list of measured and predicted phases of these elements, in the same method. Most of those were relaxed by a learned potential and then loosely by DFT, which in a few left the potential's cell as it was.", "In our tests the cohesive energies of 22 transition metals missed by 0.4 eV per atom on average, and a compound carries its elements' errors in proportion.", "A label such as Rb1 counts that element's sites, in the structure's order.", "The formation energy is relative to bcc Rb, hcp Os and N₂ molecules.", "r²SCAN+rVV10 can choose the wrong magnetic order, or give one to a crystal that really has none."], "caution": "Some of these results are doubtful; see the notes after them.", "structure": {"cell": {"a": 6.803, "b": 6.897, "c": 9.98, "alpha": 80.26, "beta": 71.01, "gamma": 62.31}, "sites": [["Rb", "2i", 0.0432, 0.2818, 0.3922], ["Rb", "2i", 0.2118, 0.2089, -0.0002], ["Rb", "2i", 0.2649, 0.6697, 0.1257], ["Rb", "2i", 0.488, 0.2185, 0.6215], ["Os", "2i", 0.3077, 0.8087, 0.7545], ["N", "2i", 0.144, 1.0285, 0.6556], ["N", "2i", 0.2635, 0.5666, 0.8185], ["N", "2i", 0.4759, 0.1789, 0.1802]], "relaxed_in": "r²SCAN+rVV10", "before_relaxation": {"source": "a guess, made by putting other elements into another crystal's structure, and relaxing or resizing it with learned potentials", "space_group": "P-1", "cell": {"a": 7.057, "b": 7.152, "c": 9.96, "alpha": 81.86, "beta": 69.28, "gamma": 61.42}, "sites": [["Rb", "2i", 0.0322, 0.2514, 0.4082], ["Rb", "2i", 0.2136, 0.2145, 0.0054], ["Rb", "2i", 0.2491, 0.6811, 0.1347], ["Rb", "2i", 0.4444, 0.2233, 0.6229], ["Os", "2i", 0.3277, 0.788, 0.7581], ["N", "2i", 0.1673, 0.9889, 0.6556], ["N", "2i", 0.2697, 0.5678, 0.8216], ["N", "2i", 0.4723, 0.18, 0.1883]]}}, "values": {"formation_energy_eV_per_atom": -0.172, "energy_above_hull_meV_per_atom": 0, "cohesive_energy_eV_per_atom": 3.46, "band_gap_eV": 0.41, "gap_is_direct": true, "least_direct_gap_eV": 0.41, "density_g_per_cm3": 4.86, "volume_Å3_per_atom": 24.5, "magnetic_order": "antiferromagnetic", "kind_of_order_is_decided_in_this_method": true, "net_moment_μB_per_formula_unit": 0.0, "formation_energy_with_spin_orbit_eV_per_atom": -0.171, "band_gap_with_spin_orbit_eV": 0.4, "dimensions_of_bonding": 3, "is_polar": false, "nearest_neighbours_Å": {"Os–N": 1.78, "Rb–N": 2.85}, "neighbours": {"Rb1 and Rb4": "4 N at 2.86 to 3.15 Å [RbN₄, with angles of 61 to 153°]", "Rb2": "4 N at 2.85 to 2.96 Å [RbN₄, with angles of 98 to 142°]", "Rb3": "5 N at 3.01 to 3.27 Å", "Os": "3 N (1 at 1.78, 1 at 1.81 and 1 at 1.83 Å) [OsN₃ trigonal plane]", "N1": "1 Os at 1.78 Å and 5 Rb at 2.99 to 3.15 Å", "N2 and N3": "1 Os at 1.81 to 1.83 Å and 6 Rb at 2.85 to 3.27 Å"}, "shortest_distances_of_other_pairs_Å": {"Rb–Rb": 3.43, "Rb–Os": 3.49}, "lowest_mixture_of_other_formulas": [{"formula": "Rb5Os2N6", "space_group": "C2/c", "share_of_atoms": 0.812, "formation_energy_eV_per_atom": -0.199, "structure_is_by_analogy": true}, {"formula": "Rb", "share_of_atoms": 0.188}], "energy_above_that_mixture_meV_per_atom": -10}, "notes_on_the_results": {"notes": ["Started from a learned potential's guess instead, DFT relaxes the crystal into another form, which isn't clearly lower.", "Another structure of this formula, one built by analogy with a form of Na₄ReN₃, in space group P1, lies 2 meV per atom above the crystal, which counts as a tie, and has nearly the same volume.", "The band gap is direct, at Γ.", "In r²SCAN+rVV10, a gap as narrow as this crystal's is often half the real one, or less."], "on_the_method": {"known_error": "On compounds with a large volume per atom in our tests, it missed measured formation enthalpies by 0.06 eV per atom and volumes by 1.7% on average. Its competing phases and elements may have used any of our builds. Put on one zero, their energies agreed within 0.13 meV per atom in nine of ten, but about one magnetic run in fifty ended in another state."}}, "run_times": {"relaxation_and_ground_state": ["The learned potential PET-MAD, first guess at the structure, which DFT may not use (16 atoms): 10 s on 4 vCPUs (AMD EPYC).", "r²SCAN+rVV10 single point, 39 runs: from 10 s (16 atoms, 60 k-points, light settings) to 80 s (16 atoms, 120 k-points, spin-polarised, light settings) on 16 vCPUs, summing to 21 min.", "r²SCAN+rVV10 relaxation, 4 runs (16 atoms): from 17 s (60 k-points, spin-polarised, 2 steps) to 2.7 min (120 k-points, spin-polarised, 14 steps) on 16 vCPUs (Intel Xeon), summing to 4.7 min.", "r²SCAN+rVV10 single point with band energies, 3 runs (16 atoms, spin-polarised): from 18 s (32 k-points, bands at 15 k-points) to 1.9 min (120 k-points, bands at 194 k-points) on 16 vCPUs (Intel Xeon), summing to 3.1 min.", "r²SCAN+rVV10+SOC single point with band energies (16 atoms, 32 k-points, bands at 15 k-points): 50 s on 16 vCPUs (Intel Xeon).", "Together these used 8.0 vCPU-hours."]}}